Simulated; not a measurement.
{"formula": "CaMnB4", "space_group": "Cmmm", "property": "plasma frequency and Fermi velocity", "method": {"name": "r²SCAN", "program": "The DFT code and BoltzTraP2 26.3.1", "known_error": "In our tests on 28 metals, its plasma frequencies missed the measured ones by 13% in the median and were mostly too high, most of all in the magnets Fe and FeSn, at 1.7 and 2.6 times the measured."}, "notes": ["BoltzTraP2 interpolated the bands from 300 irreducible k-points. The sums over the Fermi surface are at 300 K, without spin–orbit coupling. The plasma frequency is Drude's, unscreened. All electrons are taken to have one mean free path λ, which isn't calculated. Correlations that make electrons heavier are left out.", "These are the figures of the magnetic order that is given, and can change much with that order.", "The remaining notes are on the crystal's structure and ground state.", "r²SCAN can give a metal moments that are too large, or that the real one lacks, and can choose the wrong order."], "structure": {"cell": {"a": 7.324, "b": 9.409, "c": 3.365}, "sites": [["Ca", "4i", 0, 0.1971, 0], ["Mn", "4g", 0.3295, 0, 0], ["B", "4h", 0.1305, 0, 0.5], ["B", "4j", 0, 0.4091, 0.5], ["B", "8q", 0.2213, 0.3439, 0.5]], "relaxed_in": "r²SCAN", "starting_structure": "a calculated one, made by putting other elements into a structure from the Materials Project or the Crystallography Open Database and relaxing it with the learned potential PET-OMat"}, "values": {"plasma_frequency_eV": 1.55, "rms_fermi_velocity_1e5_m_per_s": 2.66, "resistivity_times_mean_free_path_1e-16_ohm_m2": 60.2, "lowest_plasma_frequency_eV": 1.4, "highest_plasma_frequency_eV": 1.67, "resistivity_times_mean_free_path_along_best_axis_1e-16_ohm_m2": 51.9, "resistivity_times_mean_free_path_along_worst_axis_1e-16_ohm_m2": 84.8}, "ground_state": {"method": "r²SCAN", "program": "dft", "energy_above_hull_meV_per_atom": 12, "magnetic_order": "antiferromagnetic"}, "notes_on_the_results": {"notes": ["The plasma frequency is 1.67 eV along c, 1.55 along b and 1.40 along a, with a root mean square of 1.55. On their own k-mesh, these sums have 0.12 states per eV and atom at the Fermi level.", "The resistivity times λ is 51.9 × 10⁻¹⁶ Ω m² along c, 53.3 along b and 84.8 along a, with a harmonic mean of 60.2."]}, "run_times": {"this_property": ["r²SCAN single point with band energies, 3 runs (12 atoms, 784 k-points, spin-polarised): from 21 s (bands at 120 k-points) to 37 s (bands at 320 k-points) on 16 vCPUs (AMD EPYC), summing to 85 s.", "BoltzTraP2, band interpolation and Boltzmann transport, 2 runs (12 atoms): 3 s (6 bands, 120 irreducible k-points) and 4 s (8 bands, 300 irreducible k-points) on 4 vCPUs (AMD EPYC).", "Together these used 23 vCPU-minutes."]}}